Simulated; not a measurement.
{"formula": "NiPtS4", "space_group": "C2/m", "property": "relaxed structure and formation energy", "method": {"name": "r²SCAN+rVV10", "program": "dft", "known_error": "On layered crystals in our tests, it missed measured formation enthalpies by 0.08 eV per atom and volumes by 1.9% on average. Its competing phases and elements may have used any of our builds. Put on one zero, their energies agreed within 0.13 meV per atom in nine of ten, but about one magnetic run in fifty ended in another state."}, "notes": ["A learned potential took the relaxation's first steps, and DFT finished it. No distortion of lower symmetry was looked for, except any that an order of spins or orbitals brings, so the crystal may be unstable against one.", "The values with spin–orbit coupling rest on a further run, with no atom moved. All the others leave it out.", "The hull is built from a list of measured and predicted phases of these elements, in the same method. Most of those were relaxed by a learned potential and then loosely by DFT, which in a few left the potential's cell as it was.", "In our tests the cohesive energies of 22 transition metals missed by 0.4 eV per atom on average, and a compound carries its elements' errors in proportion.", "The states at the Fermi level are averaged over about 0.1 eV.", "A label such as S1 counts that element's sites, in the structure's order.", "The formation energy is relative to ferromagnetic fcc Ni, fcc Pt and orthorhombic S₈.", "Our list of phases has no other structure of this formula, so none was compared."], "structure": {"cell": {"a": 11.635, "b": 3.466, "c": 5.966, "beta": 120.49}, "sites": [["Ni", "2a", 0, 0, 0], ["Pt", "2d", 0, 0.5, 0.5], ["S", "4i", 0.1206, 0, 0.4403], ["S", "4i", 0.3821, 0, 0.0372]], "relaxed_in": "r²SCAN+rVV10", "before_relaxation": {"source": "a calculated one from the Alexandria database", "space_group": "C2/m", "cell": {"a": 13.445, "b": 3.477, "c": 6.012, "beta": 114.59}, "sites": [["Ni", "2a", 0, 0, 0], ["Pt", "2d", 0, 0.5, 0.5], ["S", "4i", 0.1002, 0, 0.413], ["S", "4i", 0.4044, 0, 0.0642]]}}, "values": {"formation_energy_eV_per_atom": -0.374, "energy_above_hull_meV_per_atom": 78, "cohesive_energy_eV_per_atom": 4.26, "band_gap_eV": 0.0, "states_at_fermi_level_per_eV_per_atom": 0.24, "unenhanced_sommerfeld_coefficient_mJ_per_K2_per_mol_of_atoms": 0.56, "density_g_per_cm3": 6.12, "volume_Å3_per_atom": 17.28, "magnetic_order": "none", "formation_energy_with_spin_orbit_eV_per_atom": -0.376, "band_gap_with_spin_orbit_eV": 0.0, "states_at_fermi_level_with_spin_orbit_per_eV_per_atom": 0.24, "dimensions_of_bonding": 2, "is_polar": false, "nearest_neighbours_Å": {"Ni–S": 2.26, "Pt–S": 2.37}, "neighbours": {"Ni": "6 S (2 at 2.26 and 4 at 2.29 Å) [NiS₆ octahedron, angles 82 to 98°]", "Pt": "6 S (4 at 2.37 and 2 at 2.38 Å) [PtS₆ octahedron, angles 82 to 98°]", "S1": "1 Ni at 2.26 Å and 2 Pt at 2.37 Å", "S2": "2 Ni at 2.29 Å and 1 Pt at 2.38 Å"}, "shortest_distances_of_other_pairs_Å": {"Ni–Pt": 3.45, "Ni–Ni": 3.47, "Pt–Pt": 3.47}, "lowest_mixture_of_other_formulas": [{"formula": "NiS2", "space_group": "Pa-3", "share_of_atoms": 0.5, "formation_energy_eV_per_atom": -0.46, "structure_is_from": "the Materials Project"}, {"formula": "PtS2", "space_group": "P-3m1", "share_of_atoms": 0.5, "formation_energy_eV_per_atom": -0.444, "structure_is_from": "the Materials Project"}], "energy_above_that_mixture_meV_per_atom": 78}, "notes_on_the_results": {"notes": ["Through its 6 S, Ni shares edges with 2 Ni and 4 Pt. Through its 6 S, Pt shares edges with 4 Ni and 2 Pt.", "The strongest bonds, judged by their lengths, form layers, and the shortest contact between those is S–S at 3.22 Å.", "No lower state came from starting with parallel or opposed spins.", "It has no gap, as the valence and conduction bands overlap, by at least 0.40 eV.", "With spin–orbit coupling it has no gap, as the valence and conduction bands overlap by at least 0.39 eV. Without it there is none, as they overlap by at least 0.40 eV. The two overlaps come from different k-points, so a change in them needn't all be the coupling's."]}, "run_times": {"relaxation_and_ground_state": ["The learned potential PET-OMat, first guess at the structure, which DFT may not use (6 atoms): 11 s on 4 vCPUs (AMD EPYC).", "r²SCAN+rVV10 single point, 6 runs (6 atoms): from 10 s (300 k-points, light settings) to 16 s (300 k-points, spin-polarised, light settings) on 4 vCPUs (AMD EPYC), summing to 77 s.", "r²SCAN+rVV10 single point, 4 runs (12 atoms, spin-polarised, light settings): from 8 s (150 k-points) to 18 s (180 k-points) on 16 vCPUs (AMD EPYC), summing to 51 s.", "r²SCAN+rVV10 relaxation, 3 runs (6 atoms): from 11 s (135 k-points, 13 steps) to 60 s (960 k-points, 6 steps) on 16 vCPUs (AMD EPYC), summing to 83 s.", "r²SCAN+rVV10 single point with band energies, 2 runs (6 atoms, 480 k-points): 16 s (bands at 614 k-points) and 21 s (bands at 2,039 k-points) on 16 vCPUs (AMD EPYC).", "r²SCAN+rVV10 single point with band energies, 2 runs (6 atoms, 480 k-points): 11 s (bands at 30 k-points) and 12 s (bands at 50 k-points) on 4 vCPUs (AMD EPYC).", "r²SCAN+rVV10 single point with density of states (6 atoms, 225 k-points, 1,800-point k-mesh for the density of states): 7 s on 16 vCPUs (AMD EPYC).", "r²SCAN+rVV10+SOC single point with density of states (6 atoms, 225 k-points, 1,800-point k-mesh for the density of states): 31 s on 16 vCPUs (AMD EPYC).", "r²SCAN+rVV10+SOC single point with band energies (6 atoms, 225 k-points, bands at 13 k-points): 10 s on 16 vCPUs (AMD EPYC).", "Together these used 66 vCPU-minutes."]}}